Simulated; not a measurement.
{"formula": "Ti2FePdBi2", "space_group": "I-42d", "property": "electric field gradients and quadrupole couplings", "method": {"name": "r²SCAN", "program": "dft", "known_error": "In our tests on 74 crystals, none a known magnet or with a U, 83 quadrupole couplings lay typically 10% from the measured ones, but small ones can be far off, and in four salts with nearly degenerate d orbitals Fe's Mössbauer splittings were mostly 1.6 to 3 times too large."}, "notes": ["The gradients are for atoms at rest. Vzz is the tensor's principal value of largest size. A coupling is the size of eQVzz/h, for the isotope's tabulated quadrupole moment Q (Stone, IAEA, INDC(NDS)-0833, 2021, and for Bi arXiv:2503.19488). The gradients are calculated with harder PAW data than usual, which can change the gradients at elements other than Bi by about a tenth.", "Spin–orbit coupling is left out, which can move the gradients at and beside Bi. In our tests it moved some heavy elements' by next to nothing, and Bi's in Bi₂Se₃ by over half.", "The gradients are those of the magnetic state, whose order, uneven filling of the orbitals or slight distortion can give a site a gradient or an asymmetry that the structure's symmetry forbids. Where it makes a site's atoms differ, the largest is given. An NQR line leaves out the hyperfine field of that order, which would split it.", "The remaining notes are on the crystal's structure and ground state.", "r²SCAN puts the magnetic metals Cr, Fe and Co too low in energy beside many of their compounds, so one that has been made can seem unstable, most of all where that element is among its competing phases.", "Without spin–orbit coupling, the gap in r²SCAN of a compound of Pb, Bi or Po can be far wider than the real one, as it is in PbTe and Bi₂Te₃.", "r²SCAN can choose the wrong magnetic order, or give one to a crystal that really has none."], "caution": "Some of these results are doubtful; see the notes after them.", "structure": {"cell": {"a": 6.231, "c": 12.333}, "sites": [["Ti", "8d", 0.2357, 0.25, 0.125], ["Fe", "4a", 0, 0, 0], ["Pd", "4b", 0, 0, 0.5], ["Bi", "8d", 0.7611, 0.25, 0.125]], "relaxed_in": "r²SCAN", "starting_structure": "a calculated one from the Open Quantum Materials Database"}, "values": {"sites": {"Ti": {"Vzz_1e21_V_per_m2": -1.62, "asymmetry": 0.73, "isotope": "49Ti", "quadrupole_coupling_size_MHz": 9.67, "highest_NQR_line_MHz": 1.95}, "Fe": {"Vzz_1e21_V_per_m2": 0.37, "asymmetry": 0.0}, "Pd": {"Vzz_1e21_V_per_m2": null}, "Bi": {"Vzz_1e21_V_per_m2": -9.24, "asymmetry": 0.9, "Vzz_axis": "at 34° to its shortest bond (to Fe)", "isotope": "209Bi", "quadrupole_coupling_size_MHz": 94.3, "highest_NQR_line_MHz": 14.6}}}, "ground_state": {"method": "r²SCAN", "program": "dft", "energy_above_hull_meV_per_atom": 46, "magnetic_order": "ferrimagnetic"}, "notes_on_the_results": {"notes": ["In 10²¹ V/m², Vzz comes out as −0.42 (asymmetry 0.00) at Pd. That isn't given as a value, since it's what is left of large parts that cancel, on which our codes have disagreed.", "By Löwdin's projections, Bi's p orbital along the axis of Vzz holds 1.29 electrons, and the two across it 1.28 each on average. These counts move charge from anions to cations, so they compare only between sites with like neighbours, and to about 0.03 electron. In our tests an imbalance of under 0.2 electron followed the gradient poorly.", "Where the asymmetry is near 1, Vzz's sign and axis say little."]}, "run_times": {"this_property": ["r²SCAN single point with electric field gradients (12 atoms, 144 k-points, spin-polarised, 800 eV cutoff): 4.5 min on 4 vCPUs (AMD EPYC).", "r²SCAN single point (12 atoms, 144 k-points, spin-polarised): 2.0 min on 4 vCPUs (AMD EPYC).", "Together these used 26 vCPU-minutes."]}}